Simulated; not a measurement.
{"formula": "Ba4As2O", "space_group": "I4/mmm", "property": "relaxed structure and formation energy", "method": {"name": "r²SCAN+rVV10", "program": "dft", "known_error": "On compounds with a large volume per atom in our tests, it missed measured formation enthalpies by 0.06 eV per atom and volumes by 1.7% on average. Its competing phases and elements may have used any of our builds. Put on one zero, their energies agreed within 0.13 meV per atom in nine of ten, but about one magnetic run in fifty ended in another state."}, "notes": ["A learned potential took the relaxation's first steps, and DFT finished it. No distortion of lower symmetry was looked for, except any that an order of spins or orbitals brings, so the crystal may be unstable against one.", "The hull is built from a list of measured and predicted phases of these elements, in the same method. Most of those were relaxed by a learned potential and then loosely by DFT, which in a few left the potential's cell as it was.", "A label such as Ba1 counts that element's sites, in the structure's order.", "The formation energy is relative to bcc Ba, grey As and O₂ molecules."], "caution": "Some of these results are doubtful; see the notes after them.", "structure": {"cell": {"a": 5.135, "c": 17.232}, "sites": [["Ba", "4c", 0, 0.5, 0], ["Ba", "4e", 0, 0, 0.1751], ["As", "4e", 0, 0, 0.3641], ["O", "2a", 0, 0, 0]], "relaxed_in": "r²SCAN+rVV10", "before_relaxation": {"source": "a calculated one from the Materials Project", "space_group": "I4/mmm", "cell": {"a": 5.202, "c": 17.404}, "sites": [["Ba", "4c", 0, 0.5, 0], ["Ba", "4e", 0, 0, 0.1754], ["As", "4e", 0, 0, 0.3644], ["O", "2a", 0, 0, 0]]}}, "values": {"formation_energy_eV_per_atom": -1.804, "energy_above_hull_meV_per_atom": 0, "cohesive_energy_eV_per_atom": 4.36, "band_gap_eV": 0.93, "gap_is_direct": true, "least_direct_gap_eV": 0.93, "density_g_per_cm3": 5.23, "volume_Å3_per_atom": 32.46, "magnetic_order": "none", "dimensions_of_bonding": 3, "is_polar": false, "nearest_neighbours_Å": {"Ba–O": 2.57, "Ba–As": 3.26}, "neighbours": {"Ba1": "2 O at 2.57 Å (180° apart) and 4 As at 3.47 Å [BaO₂As₄ octahedron, angles 85 to 95°]", "Ba2": "1 O at 3.02 Å and 5 As (1 at 3.26 and 4 at 3.69 Å) [BaOAs₅ octahedron, uneven bonds, angles 79 to 101°]", "As": "9 Ba (1 at 3.26, 4 at 3.47 and 4 at 3.69 Å)", "O": "6 Ba (4 at 2.57 and 2 at 3.02 Å)"}, "shortest_distances_of_other_pairs_Å": {"Ba–Ba": 3.63}, "lowest_mixture_of_other_formulas": [{"formula": "Ba5As2O2", "space_group": "Ima2", "share_of_atoms": 0.643, "formation_energy_eV_per_atom": -2.013, "structure_is_from": "OQMD"}, {"formula": "Ba3As2", "space_group": "I-42d", "share_of_atoms": 0.357, "formation_energy_eV_per_atom": -1.353, "structure_is_by_analogy": true}], "energy_above_that_mixture_meV_per_atom": -26}, "notes_on_the_results": {"notes": ["Through its 4 As and 2 O, Ba1 shares faces with 8 Ba, edges with 2 Ba, and corners with 14 Ba (Ba–O/As–Ba 130 to 180°). Through its 5 As and 1 O, Ba2 shares faces with 4 Ba, edges with 8 Ba, and corners with 17 Ba (Ba–O/As–Ba 130 to 180°).", "Another structure of this formula, one built by analogy with a form of Ba₄Bi₂O, in space group I4mm, lies 3 meV per atom below the crystal, which counts as a tie, and has nearly the same volume.", "The relaxed crystal is itself among the listed phases, one from the Materials Project, and the Materials Project or the COD lists a sample in its space group.", "No moments survive from a start with parallel spins.", "The band gap is direct, at the zone-boundary point k = (0, 0, 1). Here k is in the reciprocal axes of the conventional cell.", "At its size, the gap in r²SCAN+rVV10 is typically 20 to 40% too narrow, by our tests, and can be under half the real one."]}, "run_times": {"relaxation_and_ground_state": ["r²SCAN+rVV10 single point, 2 runs (7 atoms): 10 s (75 k-points, spin-polarised) and 11 s (200 k-points) on 4 vCPUs (AMD EPYC).", "r²SCAN+rVV10 relaxation (7 atoms, 75 k-points, 4 steps): 8 s on 4 vCPUs (AMD EPYC).", "r²SCAN+rVV10 single point with band energies, 2 runs (7 atoms, 100 k-points): 6 s (bands at 3 k-points) and 13 s (bands at 60 k-points) on 4 vCPUs (AMD EPYC).", "Together these used 3.2 vCPU-minutes."]}}